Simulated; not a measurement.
{"formula": "La3CuAg2", "space_group": "P4/mmm", "property": "optical response and colour of a metal", "method": {"name": "r²SCAN", "program": "dft", "known_error": "In our tests on 21 metals, its reflectance near 633 nm missed the measured one by 4 percentage points in the median, but by 19 to 28 in copper, TiN and AuAl₂, and in an earlier test by 38 in VN."}, "notes": ["The spectrum is that of independent particles, without local fields or spin–orbit coupling. The free electrons' damping isn't calculated, but taken as 0.1 eV. The transitions between bands are smeared by 0.1 eV, and their lifetimes, which would smooth peaks and dips, are left out.", "A reflectance is a flat surface's at normal incidence, and the colour is that of its mirror reflection in daylight. They and ε are means over polarisations. The film is free-standing and has that mean ε, and the sunlight is AM1.5G. The sphere is far smaller than the wavelength, and a value for a range is a mean over photon energy. The dip is the lowest clear local minimum from 390 to 750 nm, and its place is only rough.", "r²SCAN puts the filled d bands of Ag too high, so any transitions from them begin too low, in a true metal by some tenths of an eV. r²SCAN misplaces the f levels of La, so the transitions from or to them are unreliable.", "The lowest plasmon is taken as the first energy at which ε₁ rises through zero with an ε₂ under 2, or under 5 if that zero is sharp. The strongest peak of energy loss can lie far higher. Over 8 eV ε₁ often grazes zero, so the plasmon can be many eV wide, and another zero could have counted. Its energy hasn't been tested against measurement."], "values": {"unscreened_plasma_energy_of_free_electrons_eV": 4.59, "least_unscreened_plasma_energy_over_polarisations_eV": 3.91, "polarisation_of_plasmon_and_onset": "across c", "lowest_plasmon_eV": 10.75, "interband_onset_eV": null, "reflectance_percent": {"450 nm": 48, "550 nm": 49, "633 nm": 51, "650 nm": 53}, "permittivity_at_633_nm": {"ε1": -3.0, "ε2": 12}, "dip_in_reflectance": {"wavelength_nm": 570, "reflectance_percent": 48}, "interband_ε2": {"0.5 eV": 43, "0.75 eV": 29, "1 eV": 21, "1.25 eV": 18, "1.5 eV": 16, "2 eV": 12, "3 eV": 7.3, "5 eV": 5.6}, "plasmonic_quality_−ε1/ε2_at_633_nm": 0.25, "colour_CIELAB": {"L*": 76, "a*": -3, "b*": 1, "C*": 3}, "sunlight_absorbed_by_an_opaque_piece_percent": 41, "daylight_through_a_10_nm_film_percent": 33, "width_of_hyperbolic_range_eV": 0.0, "absorption_of_a_small_sphere_in_water_um2_per_um3": {"400 to 700 nm": 25, "700 to 1350 nm": 7.5}, "mean_interband_ε2_from_800_to_2500_nm": 23}, "structure": {"cell": {"a": 3.748, "c": 11.341}, "sites": [["La", "1a", 0, 0, 0], ["La", "2g", 0, 0, 0.3464], ["Cu", "1d", 0.5, 0.5, 0.5], ["Ag", "2h", 0.5, 0.5, 0.1722]], "relaxed_in": "r²SCAN", "starting_structure": "a calculated one from the Alexandria database"}, "ground_state": {"method": "r²SCAN", "program": "dft", "energy_above_hull_meV_per_atom": 24, "magnetic_order": "none"}, "notes_on_the_results": {"notes": ["The free electrons' plasma energy is 4.59 eV (4.9 across c and 3.9 along c). The plasmon is given for light polarised across c, where the crystal conducts best. That polarisation's ε₁ first rises through zero at 3.65 eV, but with an ε₂ of 6.1 that is too damped to count as a plasmon. The lowest zero that is sharp, or has little loss, is the plasmon at 10.75 eV.", "Up to 8 eV, the mean ε₂ of the transitions between bands has local peaks of 7.9 at 4.2 eV and 7.6 at 5.5 eV. For light polarised across c, the ε₂ of the transitions between bands is already over 1 at 0.3 eV, the lowest energy that is looked at, so no onset is given. A clear window, in which it stays under 1 just above the plasmon, is looked for only where the plasmon lies under 5 eV.", "At 633 nm, depending on the polarisation, it reflects 52% across c and 48% along c, a contrast of 4 points.", "The absorption of a small sphere of it in water has no strong, clear peak between 0.5 and 5 eV, but rises to 75 μm² per μm³ by 5 eV. The sphere's plasmon needs ε₁ near −3.5 and a small ε₂.", "From 4.05 eV to 4.23 eV, ε₁ is negative for one polarisation and positive for another, and that is the widest of several such stretches. But to count as hyperbolic it has to be larger in size than ε₂ in both, and no such range is 0.05 eV wide. Within that stretch it comes nearest at 4.18 eV, where ε is 0.43 + 8.2i across c and −0.40 + 7.3i along c."]}, "run_times": {"this_property": ["r²SCAN single point with independent-particle optics (6 atoms, 384 k-points, 192-point k-mesh for the optics, 128 bands, k·p interpolation between the k-points): 64 s on 4 vCPUs (AMD EPYC)."]}}